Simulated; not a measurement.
{"formula": "K3AuO", "space_group": "Pm-3m", "property": "refractive index and optical absorption", "method": {"name": "r²SCAN+rVV10 by independent particles, moved to HSE06's gap, without excitons, local fields, phonons or spin–orbit coupling", "program": "dft", "known_error": "In our tests on 54 crystals with direct gaps over 1.2 eV, it missed the refractive index measured below the gap by 3% on average, while Abbe numbers were about a quarter too high, and absorption near the edge was often only half the measured."}, "notes": ["The onsets share the error of HSE06's gap. In our tests on 150 semiconductors to which it gave 1 to 4 eV, HSE06 missed the measured gap by 0.3 eV on average, and was up to about 1 eV too narrow in ionic ones."], "caution": "Some of these results are doubtful; see the notes after them.", "structure": {"cell": {"a": 5.177}, "sites": [["K", "3c", 0, 0.5, 0.5], ["Au", "1a", 0, 0, 0], ["O", "1b", 0.5, 0.5, 0.5]], "relaxed_in": "r²SCAN+rVV10", "starting_structure": "a measured one from the Crystallography Open Database"}, "values": {"refractive_index_at_long_wavelengths": 2.05, "electronic_permittivity": 4.2, "refractive_index_at_589_nm": 2.16, "abbe_number": null, "onset_of_direct_absorption_at_1_per_μm_eV": 1.52, "onset_above_band_gap_eV": 0.07, "onset_of_direct_absorption_at_10_per_μm_eV": 2.37, "direct_absorption_at_589_nm_per_μm": 7.9, "efficiency_of_an_ideal_solar_cell_0.5_μm_thick_by_direct_absorption_percent": 29.8}, "ground_state": {"method": "r²SCAN+rVV10", "program": "dft", "energy_above_hull_meV_per_atom": 31, "magnetic_order": "none"}, "notes_on_the_results": {"notes": ["Every transition is moved up by 0.81 eV, which makes the least direct gap 1.52 eV, as in HSE06. The band gap in HSE06 is 1.45 eV, and without phonons nothing is absorbed between the two.", "The transition across r²SCAN+rVV10's least direct gap, at X, is weak: its Kane energy 2|p|²/m is 0.43 eV, as a mean over polarisations. That is summed over the 2 transitions within about 0.03 eV of the lowest. The first transition at that point whose mean Kane energy is 1 eV or more lies 2.81 eV higher.", "Up to 9 eV, the mean ε₂, smoothed, has peaks of 1.8 at 2.4 eV, 5.8 at 5.1 eV and 0.66 at 8.3 eV.", "Light of 589 nm lies above the direct gap, so the index there is the real part of a complex one, which we haven't tested and which can change fast with the wavelength. The index doesn't rise from 656 nm to 486, where it is 2.18 and 2.01, so it has no Abbe number.", "Sunlight (AM1.5G) offers 30.9 mA/cm² above the band gap of 1.45 eV, of which a film 500 nm thick on a mirror, with no reflection at its front, absorbs 28.2 by direct transitions. With only the radiative loss of a perfect absorber with that gap, a film's efficiency would be 29.8%. That is as uncertain as the absorption near the edge.", "The shift exceeds the gap that it corrects, so the strength of the absorption near the edge is uncertain. If p, d or f levels of Au form a band edge, spin–orbit coupling mixes them, which can brighten a weak or forbidden transition, though not one that parity forbids.", "Spin–orbit coupling, which is left out, narrows the least direct gap by 0.07 eV, and may move the onsets by as much.", "The remaining notes are on the crystal's structure and ground state.", "Learned potentials relaxed some other structures of this formula and put them higher, and DFT didn't calculate them, so one may still be lower.", "In our tests on compounds of Rh, Ir, Pd, Pt or Au with oxygen or a halogen, so narrow a gap in r²SCAN+rVV10 was typically 45 to 65% narrower than HSE06's, which may itself be too wide."]}, "run_times": {"this_property": ["HSE06 single point with band energies (5 atoms, 108 k-points, bands at 1 k-point): 14 s on 16 vCPUs (AMD EPYC).", "r²SCAN+rVV10 single point with independent-particle optics, 2 runs (5 atoms, 256 k-points): 10 s (1 k-point for the optics, 9 empty bands) and 37 s (26 empty bands) on 4 vCPUs (AMD EPYC).", "Together these used 6.9 vCPU-minutes."]}}